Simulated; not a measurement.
{"subject": "2H-MoS₂ with Br on 1.56% of the S sites (5.8×10²⁰ cm⁻³)", "series": ["Dopants on 1.56% of the S sites of 2H-MoS₂ (5.8×10²⁰ cm⁻³)", "Br on S in 2H-MoS₂"], "host": {"name": "2H-MoS₂", "space_group": "P6_3/mmc", "conventional_vectors_ang": {"a": [3.173, 0.0, 0.0], "b": [-1.587, 2.748, 0.0], "c": [0.0, 0.0, 12.436]}, "about": "Its lattice was relaxed beforehand in our DFT code, with r²SCAN+rVV10. It's the bulk layered crystal, and not a monolayer. Where the cell has several layers, only one holds a dopant.", "conduction_edge_at": "0.53 of the way from Γ to K", "valence_edge_at": "Γ"}, "cell": {"about": "One neutral dopant in a periodic cell with the undoped lattice, so the dopants form an ordered array, all of them substitutional, with no pairs, clusters or compensating defects. It doesn't show whether so much can be dissolved, or how much of it would be active in a real sample. In particular, one neutral dopant can't form a negative DX centre by taking another's electron.", "formula": "Mo32S63Br", "nearest_dopants_apart_ang": 12.4, "vectors_ang": [[0.0, 0.0, -12.436], [6.346, -10.992, 0.0], [-6.346, -10.992, 0.0]]}, "structure": {"method": "r²SCAN+rVV10 in VASP 6.6.1 (our patched build), on a k-mesh of 3×3×3, through Γ, with our own optimiser. PBEsol first relaxed 6 starts with no symmetry in a cell of 72 atoms: the dopant on its site, with its neighbours moved out or in, with a bond broken in either of two ways, and shaken. r²SCAN+rVV10 then relaxed the lowest few there, each with the symmetry that it nearly had, and the best once more with no symmetry and a bond stretched. The lowest, and up to three others that might be lower at this concentration, were then relaxed in this cell. A form with less symmetry is taken only if it's lower by about 0.03 eV. In r²SCAN+rVV10, a dopant whose valence differs from the replaced atom's began with a moment, and unless one is given lost it, or was lower without it. A hybrid's own relaxation, which wasn't run, might trap a carrier that this leaves free.", "site": "S site, beside 3 Mo", "point_group": "m", "keeps_the_site's_symmetry": false, "dopant's_move_ang": 0.33, "bonds_ang": ["Mo 2.607", "Mo 2.607", "Mo 2.779"], "moment_bohr_magnetons": 0.99, "the_replaced_atom's_bonds_ang": ["Mo 2.405", "Mo 2.405", "Mo 2.405"], "atoms_near_the_dopant_ang": ["Br 0.000 0.000 0.000", "Mo 0.065 1.828 1.857", "Mo -1.551 -0.971 1.857", "Mo 1.720 -0.993 1.944", "S -1.533 2.736 0.319", "S -3.136 -0.041 0.319", "S 1.676 2.731 0.323", "S -1.527 -2.817 0.323", "S 1.674 -2.794 0.344", "S 3.256 -0.053 0.344", "S 0.074 1.797 -2.801", "S -1.519 -0.963 -2.801", "S 0.073 -0.042 3.374", "S 1.663 -0.960 -2.799", "Mo -3.095 1.787 1.883", "Mo 0.071 -3.707 1.887", "Mo 3.246 1.792 1.887"], "other_forms": [{"energy_over_it_eV": 0.04, "site": "S site, beside 3 Mo", "point_group": "3m", "keeps_the_site's_symmetry": true, "dopant's_move_ang": 0.28, "bonds_ang": ["Mo 2.633", "Mo 2.633", "Mo 2.633"], "moment_bohr_magnetons": 0.89}], "notes": ["Another site or form lies close, and the other methods might prefer it."]}, "lattice_strain": {"method": "r²SCAN+rVV10 in VASP 6.6.1 (our patched build): the doped cell's stress, less the undoped cell's and corrected for the plane waves' cutoff and the forces left on its atoms, over the host's stiffness. This is the strain that would free the cell, to first order, averaged over the dopant's orientations. It includes the free carriers' own effect. The bands below are at the undoped lattice, and the gap's further change is the undoped host's under this strain, in r²SCAN+rVV10.", "known_error": "Against measured lattices, for 17 dopants in Si, Ge, diamond, GaAs, GaSb and two oxides, the median error in the strain over the dopants' density was 0.25 Å³, or 9%, with every sign right, which passed our check. In those oxides, Nb's in SrTiO₃ was 1% too large, and Sn's in In₂O₃ 37% too small. It has no layered host.", "mean_linear_strain_percent": 0.169, "by_axis_percent": {"across c": 0.101, "along c": 0.306}, "linear_strain_over_the_dopants'_density_ang3": 2.94, "gap's_further_change_eV": 0.015}, "bands": {"method": "Each method is a self-consistent run in VASP 6.6.1 (our patched build) on the structure above, with a Gaussian smearing of 0.08 eV and no spin–orbit coupling. Our own script unfolds its orbitals by projecting them on the host's Bloch states. A doped cell's band edge is where most of the weight of the host's edge state has gone, so the dopant's own states may lie in the gap beyond it. Where the dopant splits degenerate states, an edge or valley is the mean of those that fold onto one k-point of the cell. Changes are from the same cell with no dopant, and an edge's own shift is against the mean potential at the cores of the host's atoms beyond the dopant's neighbours. A share on an atom is that of the weight within all the atoms' spheres. Carriers count as free where over half of their orbital (or 35%, if that gives a whole number of them) lies on the host's few states nearest the edge, or nearly all on its nearest dozen, and the edge itself holds some. Two filled orbitals that share one such state evenly count as one. The plane waves reach 330 eV, with the PAW files Br_GW, Mo_sv and S_GW. Levels are from the doped cell's valence edge, and their ranges are over the k-points that were run. The dopant's own are the states with over a quarter of their weight on it, within the energies that were looked at.", "known_error": "Which of a dopant's carriers are bound, and its own levels, weren't checked against measurements, and one dopant in a cell can't be a mixture of charge states. Mo on 6.25% of In₂O₃'s In sites has no free electrons here in HSE06, though measured Mo-doped films have 2 to 5×10²⁰ cm⁻³. In our tests on F in ZnO and Al in Si, a cutoff of 620 eV with finer grids moved the meta-GGAs' change of gap, Fermi level and mass by at most 1%. For Al in 54 atoms of Si, a finer k-mesh moved HSE06's by 3%, 1% and under 1%. The array's shape matters. For 147 dopants in two shapes of cell, scaled to one concentration, r²SCAN's change of gap differed by a median of 0.012 eV (28% of it), and for one in ten by over 0.04 eV, or more than its own size. ", "r²SCAN, a meta-GGA": {"k_mesh": "3×3×3, through Γ", "spin": "It was started with a moment, and the array's moments are all parallel. An edge's level is the two spins' mean.", "outcome": "It gives no free carriers.", "moment_bohr_magnetons": {"cell": 0.99, "in_the_dopant's_sphere": 0.06, "in_its_neighbours'": 0.81}, "undoped_gap_eV": 1.03, "gap_change_eV": -0.013, "conduction_edge": {"shift_eV": -0.024, "weight_kept_percent": 76, "on_the_dopant_percent": 2.0, "split_in_the_majority_spin_between": [{"shift_eV": -0.37, "weight_percent": 13}, {"shift_eV": -0.058, "weight_percent": 53}, {"shift_eV": 0.077, "weight_percent": 29}], "minority_spin_over_majority_eV": -0.015}, "valence_edge": {"shift_eV": -0.011, "weight_kept_percent": 99, "on_the_dopant_percent": 0.2, "minority_spin_over_majority_eV": 0.018}, "gap_between_the_cell's_filled_and_empty_bands_at_the_k_points_run_eV": 0.178, "next_valleys": [{"band": "conduction", "at": "K", "from_the_edge_when_undoped_eV": 0.064, "change_eV": 0.03}], "impurity_bands_in_the_gap": [{"spin": "majority", "mean_eV": 0.73, "range_eV": [0.67, 0.79], "filled_percent": 99, "on_the_dopant_percent": 10, "on_its_neighbours_percent": 60, "can_hold_electrons": 1}], "energies_looked_at_eV": [-1.2, 2.2], "notes": ["The cell's own gap is narrower than that between these edges, since other states lie between them."]}, "TASK, a meta-GGA made for band gaps": {"k_mesh": "3×3×3, through Γ", "spin": "It was started with a moment, and the array's moments are all parallel. An edge's level is the two spins' mean.", "outcome": "It gives no free carriers.", "moment_bohr_magnetons": {"cell": 1.0, "in_the_dopant's_sphere": 0.06, "in_its_neighbours'": 0.93}, "undoped_gap_eV": 1.225, "gap_change_eV": -0.01, "conduction_edge": {"shift_eV": -0.02, "weight_kept_percent": 70, "on_the_dopant_percent": 1.3, "split_in_the_majority_spin_between": [{"shift_eV": -0.452, "weight_percent": 9}, {"shift_eV": -0.122, "weight_percent": 12}, {"shift_eV": -0.052, "weight_percent": 38}, {"shift_eV": 0.047, "weight_percent": 28}], "minority_spin_over_majority_eV": -0.023}, "valence_edge": {"shift_eV": -0.01, "weight_kept_percent": 99, "on_the_dopant_percent": 0.2, "minority_spin_over_majority_eV": 0.021}, "gap_between_the_cell's_filled_and_empty_bands_at_the_k_points_run_eV": 0.212, "next_valleys": [{"band": "conduction", "at": "K", "from_the_edge_when_undoped_eV": -0.072, "change_eV": 0.032}], "impurity_bands_in_the_gap": [{"spin": "majority", "mean_eV": 0.84, "range_eV": [0.78, 0.89], "filled_percent": 99, "on_the_dopant_percent": 10, "on_its_neighbours_percent": 61, "can_hold_electrons": 1}], "energies_looked_at_eV": [-1.1, 2.3], "notes": ["The cell's own gap is narrower than that between these edges, since other states lie between them.", "In this method the undoped conduction band has another state 0.07 eV further into the gap than the edge that is followed, and so a narrower gap than is given."]}, "LAK, a meta-GGA made for gaps and bonding": {"k_mesh": "3×3×3, through Γ", "spin": "It was started with a moment, and the array's moments are all parallel. An edge's level is the two spins' mean.", "outcome": "It gives no free carriers.", "moment_bohr_magnetons": {"cell": 1.0, "in_the_dopant's_sphere": 0.07, "in_its_neighbours'": 0.95}, "undoped_gap_eV": 1.08, "gap_change_eV": -0.011, "conduction_edge": {"shift_eV": -0.023, "weight_kept_percent": 75, "on_the_dopant_percent": 1.6, "split_in_the_majority_spin_between": [{"shift_eV": -0.474, "weight_percent": 10}, {"shift_eV": -0.056, "weight_percent": 53}, {"shift_eV": 0.068, "weight_percent": 32}], "minority_spin_over_majority_eV": -0.003}, "valence_edge": {"shift_eV": -0.012, "weight_kept_percent": 99, "on_the_dopant_percent": 0.2, "minority_spin_over_majority_eV": 0.022}, "gap_between_the_cell's_filled_and_empty_bands_at_the_k_points_run_eV": 0.293, "next_valleys": [{"band": "conduction", "at": "K", "from_the_edge_when_undoped_eV": 0.038, "change_eV": 0.031}], "impurity_bands_in_the_gap": [{"spin": "majority", "mean_eV": 0.67, "range_eV": [0.62, 0.72], "filled_percent": 100, "on_the_dopant_percent": 10, "on_its_neighbours_percent": 61, "can_hold_electrons": 1}], "energies_looked_at_eV": [-1.1, 2.2], "notes": ["The cell's own gap is narrower than that between these edges, since other states lie between them."]}, "no_result": {"HSE06": "It wasn't run in this cell."}, "agreement": "The methods agree on the number of free carriers. At the undoped lattice the gap narrows in r²SCAN, TASK and LAK."}, "run_times": ["PBEsol relaxation of a doped cell in VASP, 6 runs (72 atoms): 457 to 1,578 s each on 8 vCPUs (AMD EPYC).", "r²SCAN+rVV10 relaxation of a doped cell in VASP, 5 runs (72 to 96 atoms): 838 to 6,270 s each on 32 vCPUs (AMD EPYC, Intel Xeon).", "r²SCAN bands of the doped cell in VASP (96 atoms): 2,961 s on 32 vCPUs (AMD EPYC).", "r²SCAN bands of the undoped cell in VASP (96 atoms): 975 s on 32 vCPUs (Intel Xeon).", "TASK bands of the doped cell in VASP (96 atoms): 2,203 s on 32 vCPUs (AMD EPYC).", "TASK bands of the undoped cell in VASP (96 atoms): 1,286 s on 32 vCPUs (AMD EPYC).", "LAK bands of the doped cell in VASP (96 atoms): 3,128 s on 32 vCPUs (AMD EPYC).", "LAK bands of the undoped cell in VASP (96 atoms): 656 s on 32 vCPUs (AMD EPYC).", "r²SCAN+rVV10 stress of the doped cell in VASP (96 atoms): 5,319 s on 32 vCPUs (AMD EPYC).", "r²SCAN+rVV10 stress of the undoped cell in VASP (96 atoms): 1,080 s on 32 vCPUs (Intel Xeon)."]}